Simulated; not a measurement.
{"formula": "TaCuZn", "space_group": "I4mm", "property": "electric field gradients and quadrupole couplings", "method": {"name": "r²SCAN", "program": "dft", "known_error": "In our tests on 74 crystals, 83 quadrupole couplings of various elements lay typically 10% from the measured ones, and within 25% four times in five, though small ones can be far off."}, "notes": ["The gradients are for atoms at rest. Vzz is the tensor's principal value of largest size. A coupling is the size of eQVzz/h, for the isotope's tabulated quadrupole moment Q (Stone, IAEA, INDC(NDS)-0833, 2021).", "Spin–orbit coupling is left out, which can move the gradients at and beside Ta. In our tests it moved some heavy elements' by next to nothing, and Bi's in Bi₂Se₃ by over half."], "caution": "Some of these results are doubtful; see the notes after them.", "values": {"sites": {"Ta": {"Vzz_1e21_V_per_m2": 15.5, "asymmetry": 0.0, "isotope": "181Ta", "quadrupole_coupling_size_MHz": 1191, "highest_NQR_line_MHz": 255}, "Cu": {"Vzz_1e21_V_per_m2": -1.37, "asymmetry": 0.0, "Vzz_axis": "along c", "isotope": "63Cu", "quadrupole_coupling_size_MHz": 7.3, "highest_NQR_line_MHz": 3.65}, "Zn": {"Vzz_1e21_V_per_m2": -2.06, "asymmetry": 0.0, "isotope": "67Zn", "quadrupole_coupling_size_MHz": 6.06, "highest_NQR_line_MHz": 1.82}}}, "structure": {"cell": {"a": 2.812, "c": 10.858}, "sites": [["Ta", "2a", 0, 0, 0], ["Cu", "2a", 0, 0, 0.3261], ["Zn", "2a", 0, 0, 0.6823]], "relaxed_in": "r²SCAN", "starting_structure": "a calculated one from the Alexandria database"}, "ground_state": {"method": "r²SCAN", "program": "dft", "energy_above_hull_meV_per_atom": 75, "magnetic_order": "none"}, "notes_on_the_results": {"notes": ["By Löwdin's projections, Cu's d orbitals hold 9.72 electrons, and dxy + dx²−y² − (dxz + dyz)/2 − dz² is +0.02, with z along the axis of Vzz. These counts move charge from anions to cations, so they compare only between sites with like neighbours, and to about 0.03 electron. A positive imbalance makes Vzz more positive, but uneven p orbitals, which aren't counted, often outweigh it.", "At Ta and Zn, a coarser mesh of k-points may change the gradient by up to a quarter, or by 0.04 × 10²¹ V/m² where it is small."]}, "run_times": {"this_property": ["r²SCAN single point with electric field gradients (3 atoms, 24,696 k-points): 16 s on 16 vCPUs (Intel Xeon).", "r²SCAN single point with electric field gradients (3 atoms, 9,000 k-points): 41 s on 4 vCPUs (Intel Xeon).", "r²SCAN single point (3 atoms, 6,561 k-points): 36 s on 4 vCPUs (Intel Xeon).", "Together these used 9.4 vCPU-minutes."]}}